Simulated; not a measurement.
{"formula": "La6Rh3Cu", "space_group": "P2_1/m", "property": "orbital make-up of the electronic states", "method": {"name": "r²SCAN, with Löwdin's projections of the states", "program": "our DFT code", "known_error": "In our tests on 61 crystals, our DFT code and VASP agreed within 0.05 eV on a centre and 1 point on a share nine times in ten, but another choice of orbitals often changes a share by 10 to 60% of itself, and typically moves a centre by 0.1 eV, or by 0.3 for an early metal's d and 0.7 for a metal's p."}, "notes": ["Our DFT code projects the states on free atoms' orbitals, made orthogonal by Löwdin's method, and our own script averages over energy, so counts and shares are approximate.", "A shell's centre is the mean energy of the middle 80% of its filled states, over all its element's atoms, and its marks are the means around their 10% and 90% points. Its count includes its share of the bonds, so a formally empty shell has one too.", "Energies are from the Fermi level, and states are counted down to −12 eV, or −17 for La 5d. A shell may have gaps between its marks, so its centre is a mean and needn't be a level. Weight in a distant band can pull a mark far out, and the centre too.", "Densities of states are of both spins, and are converged to about 5%, except beside narrow peaks and in dips. Those at the Fermi level are averaged over about 0.1 eV, so beside a steep edge they take in its tail.", "The rest of the states lies in shells that aren't named, such as most elements' outer s, or in no orbital, as between the atoms. Most metals' empty p shells aren't projected on, so their neighbours' counts and shares take in part of that weight.", "The d shell of La is wide enough to take in part of the neighbours' states, so its weight in the filled states and at the Fermi level can be too high.", "The f shell of La is empty in the free atom, so its count is mixed in from other states, and its weight in the filled states and at the Fermi level depends much on the projection."], "values": {"filled_shells": {"La 5d": {"electrons_per_atom": 2.1, "centre_eV": -1.92, "lower_mark_eV": -3.4, "upper_mark_eV": -0.3}, "La 4f": {"electrons_per_atom": 0.2, "centre_eV": -2.14, "lower_mark_eV": -3.1, "upper_mark_eV": -0.3}, "Rh 4d": {"electrons_per_atom": 8.3, "centre_eV": -2.75, "lower_mark_eV": -3.3, "upper_mark_eV": -2.3}, "Cu 3d": {"electrons_per_atom": 9.7, "centre_eV": -3.09, "lower_mark_eV": -3.3, "upper_mark_eV": -2.8}}, "states_at_the_fermi_level_per_eV_per_atom": 0.61, "mean_states_per_eV_per_atom_in_ranges_from_the_fermi_level": {"−1.5 to 0 eV": 0.52, "−0.3 to 0 eV": 0.71, "0 to 0.3 eV": 0.88, "0 to 1.5 eV": 1.32}, "shares_at_the_fermi_level_percent": {"La 5d": 68, "La 4f": 6, "Rh 4d": 5, "Cu 3d": 1, "the rest": 20}, "states_at_the_fermi_level_per_eV_per_atom_of_its_element": {"La 5d": 0.7, "La 4f": 0.066, "Rh 4d": 0.11, "Cu 3d": 0.049}}, "structure": {"cell": {"a": 11.984, "b": 4.186, "c": 12.552, "beta": 111.11}, "sites": [["La", "2e", 0.0474, 0.25, 0.39], ["La", "2e", 0.2437, 0.25, 0.7755], ["La", "2e", 0.403, 0.25, 0.5642], ["La", "2e", 0.4383, 0.25, 0.103], ["La", "2e", 0.7443, 0.25, 0.7349], ["La", "2e", 0.9073, 0.25, 0.0608], ["Rh", "2e", 0.0009, 0.25, 0.7802], ["Rh", "2e", 0.4209, 0.25, 0.339], ["Rh", "2e", 0.6681, 0.25, 0.0563], ["Cu", "2e", 0.7998, 0.25, 0.4341]], "relaxed_in": "r²SCAN", "starting_structure": "a calculated one from the Alexandria database"}, "ground_state": {"method": "r²SCAN", "program": "our DFT code", "energy_above_hull_meV_per_atom": 43, "magnetic_order": "none"}, "notes_on_the_results": {"notes": ["Within 1.5 eV of the Fermi level the density of states, per eV and atom and averaged over about 0.1 eV, is highest (1.80) at +1.30 eV. Within 1.5 eV of the Fermi level it is lowest (0.29) at −1.45 eV."]}, "run_times": {"this_property": ["Our DFT code, r²SCAN single point with density of states (20 atoms, 108 k-points, 576-point k-mesh for the density of states): 3.8 min on 16 vCPUs (Intel Xeon)."]}}